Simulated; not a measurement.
{"formula": "YSbSe3", "space_group": "P2_1/m", "property": "refractive index and optical absorption", "method": {"name": "r²SCAN+rVV10 by independent particles, moved to HSE06's gap, without excitons, local fields, phonons or spin–orbit coupling", "program": "dft", "known_error": "In our tests on 54 crystals with direct gaps over 1.2 eV, it missed the refractive index measured below the gap by 3% on average, while Abbe numbers were about a quarter too high, and absorption near the edge was often only half the measured."}, "notes": ["Local fields would lower the index and the absorption most for light polarised perpendicular to its layers. In our tests on four layered semiconductors, that index less the one within the layers was 0.2 to 0.6 too high, so a large birefringence may be half the real one, and a small one many times too small or of the wrong sign. If p, d or f levels of Sb form a band edge, spin–orbit coupling mixes them, which can brighten a weak or forbidden transition, though not one that parity forbids, and can shrink the spread between polarisations.", "The onsets share the error of HSE06's gap. In our tests on 150 semiconductors to which it gave 1 to 4 eV, HSE06 missed the measured gap by 0.3 eV on average, and was up to about 1 eV too narrow in ionic ones.", "Coordinates of k are in the reciprocal axes of the conventional cell.", "The remaining notes are on the crystal's structure and ground state.", "Without spin–orbit coupling, a narrow gap in r²SCAN+rVV10 of a compound of Sb, Te, Hg or Tl can be too wide as well as too narrow."], "caution": "Some of these results are doubtful; see the notes after them.", "values": {"refractive_index_at_long_wavelengths": 3.03, "electronic_permittivity": 9.15, "refractive_index_at_589_nm": 3.51, "refractive_index_at_589_nm_by_polarisation": {"nearly perpendicular to the ab plane": 3.2, "at 7° from a": 3.45, "along b": 3.86}, "birefringence_at_long_wavelengths": 0.28, "birefringence_at_589_nm": 0.663, "abbe_number": null, "onset_of_direct_absorption_at_1_per_μm_eV": 1.75, "onset_above_band_gap_eV": 0.42, "onset_of_direct_absorption_at_10_per_μm_eV": 2.54, "direct_absorption_at_589_nm_per_μm": 3.6, "efficiency_of_an_ideal_solar_cell_0.5_μm_thick_by_direct_absorption_percent": 19.4}, "structure": {"cell": {"a": 7.237, "b": 4.044, "c": 9.69, "beta": 90.37}, "sites": [["Y", "2e", 0.0745, 0.25, 0.1839], ["Sb", "2e", 0.4128, 0.25, 0.7979], ["Se", "2e", 0.1, 0.25, 0.6569], ["Se", "2e", 0.4211, 0.25, 0.3424], ["Se", "2e", 0.7718, 0.25, 0.9921]], "relaxed_in": "r²SCAN+rVV10", "starting_structure": "a calculated one from the Alexandria database"}, "ground_state": {"method": "r²SCAN+rVV10", "program": "dft", "energy_above_hull_meV_per_atom": 30, "magnetic_order": "none"}, "notes_on_the_results": {"notes": ["Every transition is moved up by 0.31 eV, which makes the least direct gap 1.75 eV, as in HSE06. The band gap in HSE06 is 1.33 eV, and without phonons nothing is absorbed between the two.", "The transition across r²SCAN+rVV10's least direct gap, at a point near k = (0.06, 0, −0.42), is weak: its Kane energy 2|p|²/m is 0.75 eV, as a mean over polarisations. The first transition at that point whose mean Kane energy is 1 eV or more lies 0.91 eV higher.", "Some polarisation reaches 1 per μm at 1.75 eV, and at 2.18 eV all of them do, a spread of 0.42 eV. The first polarisation lies at 35° from c and the last at 35° from a, 89° apart.", "Up to 9 eV, the mean ε₂, smoothed, has a peak of 16 at 4.0 eV.", "Light of 589 nm lies above the direct gap, so the index there is the real part of a complex one, which we haven't tested and which can change fast with the wavelength. The mean index rises by 0.2668 from 656 to 486 nm, for an Abbe number of 9.4, which doesn't count, since the crystal absorbs at or near those wavelengths.", "Sunlight (AM1.5G) offers 35.2 mA/cm² above the band gap of 1.33 eV, of which a film 500 nm thick on a mirror, with no reflection at its front, absorbs 20.5 by direct transitions. With only the radiative loss of a perfect absorber with that gap, a film's efficiency would be 19.4%. With so indirect a gap a real film also absorbs with a phonon's help, as silicon does, and could be far more efficient.", "Spin–orbit coupling, which is left out, narrows the least direct gap by 0.06 eV, and may move the onsets by as much."]}, "run_times": {"this_property": ["HSE06 single point with band energies (10 atoms, 72 k-points, bands at 4 k-points): 51 s on 16 vCPUs (AMD EPYC).", "r²SCAN+rVV10 single point with independent-particle optics, 2 runs (10 atoms, 60 k-points): 29 s (1 k-point for the optics, 26 empty bands) and 8.6 min (61 empty bands) on 4 vCPUs (AMD EPYC).", "Together these used 50 vCPU-minutes."]}}